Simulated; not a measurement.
{"formula": "Cu2InAlTe4", "space_group": "I-42m", "property": "Seebeck coefficient against doping and temperature", "of": {"carriers": "electrons"}, "method": {"name": "Boltzmann equation at a constant relaxation time, on r²SCAN's bands with spin–orbit coupling and without rVV10", "program": "The DFT code and BoltzTraP2 26.3.1", "known_error": "In our tests on 18 doped crystals with gaps under 1 eV in r²SCAN, it missed 76 measured coefficients by 24 μV/K in the median, and nine in ten by under 100."}, "notes": ["BoltzTraP2 interpolated the bands from 187 k-points that symmetry leaves distinct, and misses further points near the edges by about 1 meV.", "The undoped values hang on the gap, and the coefficient above all on the assumption that electrons and holes have the same relaxation time. At 300 K they hold only for a perfect crystal, since a real one's defects can outnumber so few carriers.", "Each mass is that of one parabolic band with as many electrons and the same conductivity or Seebeck coefficient. Those are of the electrons alone, and count the undoped crystal's own among them.", "The values without an axis are for grains of all orientations side by side.", "While one sign of carrier conducts, the coefficient depends on how the relaxation time changes with energy, and not on its length. The second set of values has scattering in proportion to the density of states, which in doped crystals missed measurements by more, nearly always falling short, and sometimes had the wrong sign.", "Doping only moves the Fermi level in the static crystal's bands, which is crude at 10²¹ per cm³. Phonon drag and polarons are left out, and whether the crystal can be so doped or so heated isn't calculated.", "The remaining notes are on the crystal's structure and ground state.", "r²SCAN+rVV10 puts Cu's and Ag's filled d levels too high, so such a compound's gap is typically 0.6 to 1.1 eV too narrow, and can close.", "With spin–orbit coupling a gap in r²SCAN+rVV10 is usually too narrow, so it needn't be nearer the real one than the gap without."], "caution": "Some of these results are doubtful; see the notes after them.", "values": {"net_doping_per_cm3": [1e+18, 1e+19, 1e+20, 1e+21], "seebeck_coefficient_microvolt_per_K": {"300 K": [-376, -188, -60, -25], "600 K": [-444, -279, -119, -51], "900 K": [-212, -317, -171, -74]}, "seebeck_coefficient_with_scattering_by_density_of_states_microvolt_per_K": {"300 K": [-320, -138, -23, 6], "600 K": [-394, -213, -52, 13], "900 K": [-278, -252, -86, 10]}, "seebeck_coefficient_by_axis_microvolt_per_K": {"a": {"300 K": [-378, -190, -62, -30], "600 K": [-451, -282, -124, -58], "900 K": [-243, -328, -180, -82]}, "c": {"300 K": [-370, -183, -54, 19], "600 K": [-424, -266, -101, 12], "900 K": [-119, -282, -138, -4]}}, "conductivity_over_relaxation_time_1e18_per_ohm_m_s": {"300 K": [0.13, 1.3, 11, 54], "600 K": [0.13, 1.2, 10, 52], "900 K": [0.39, 1.1, 8.9, 50]}, "conductivity_over_relaxation_time_by_axis_1e18_per_ohm_m_s": {"a": {"300 K": [0.14, 1.4, 13, 73], "600 K": [0.14, 1.3, 12, 71], "900 K": [0.44, 1.3, 11, 67]}, "c": {"300 K": [0.099, 0.97, 7.6, 16], "600 K": [0.093, 0.84, 6.7, 16], "900 K": [0.29, 0.73, 5.5, 15]}}, "undoped_seebeck_coefficient_microvolt_per_K": {"300 K": -366, "600 K": -209, "900 K": -147}, "undoped_seebeck_coefficient_with_scattering_by_density_of_states_microvolt_per_K": {"300 K": -643, "600 K": -365, "900 K": -256}, "undoped_seebeck_coefficient_by_axis_microvolt_per_K": {"a": {"300 K": -420, "600 K": -247, "900 K": -182}, "c": {"300 K": -229, "600 K": -108, "900 K": -43}}, "undoped_conductivity_over_relaxation_time_1e18_per_ohm_m_s": {"300 K": 9.3e-05, "600 K": 0.037, "900 K": 0.36}, "undoped_conductivity_over_relaxation_time_by_axis_1e18_per_ohm_m_s": {"a": {"300 K": 0.0001, "600 K": 0.041, "900 K": 0.4}, "c": {"300 K": 8e-05, "600 K": 0.031, "900 K": 0.28}}, "undoped_carriers_of_each_sign_per_cm3": {"300 K": 500000000000000.0, "600 K": 2.2e+17, "900 K": 2.4e+18}, "fermi_level_above_the_conduction_band_bottom_eV": {"300 K": [-0.05, 0.03, 0.17, 0.48], "600 K": [-0.15, -0.03, 0.15, 0.47], "900 K": [-0.2, -0.1, 0.11, 0.45]}, "conductivity_mass_in_electron_masses": {"300 K": [0.22, 0.22, 0.26, 0.52], "600 K": [0.24, 0.24, 0.28, 0.54], "900 K": [0.28, 0.28, 0.32, 0.56]}, "seebeck_mass_in_electron_masses": {"300 K": [0.4, 0.4, 0.44, 0.83], "600 K": [0.43, 0.43, 0.48, 0.86], "900 K": [0.48, 0.48, 0.53, 0.86]}, "highest_power_factor_over_relaxation_time_1e10_W_per_m_K2_s": {"300 K": 4.9, "600 K": 14, "900 K": 29}, "doping_at_that_power_factor_per_cm3": {"300 K": 2e+19, "600 K": 4e+20, "900 K": 4e+20}, "seebeck_coefficient_at_that_power_factor_microvolt_per_K": {"300 K": -132, "600 K": -68, "900 K": -100}, "with_a_coefficient_of_at_least_100_microvolt_per_K": {"highest_power_factor_over_relaxation_time_1e10_W_per_m_K2_s": {"600 K": 14}, "doping_at_that_power_factor_per_cm3": {"600 K": 1e+20}, "seebeck_coefficient_at_that_power_factor_microvolt_per_K": {"600 K": -115}}, "gap_of_these_bands_eV": 0.5}, "structure": {"cell": {"a": 6.1, "c": 12.197}, "sites": [["Cu", "4d", 0, 0.5, 0.25], ["In", "2a", 0, 0, 0], ["Al", "2b", 0, 0, 0.5], ["Te", "8i", 0.2372, 0.2372, 0.3638]], "relaxed_in": "r²SCAN+rVV10", "starting_structure": "a calculated one from the Alexandria database"}, "ground_state": {"method": "r²SCAN+rVV10", "program": "dft", "energy_above_hull_meV_per_atom": 3, "magnetic_order": "none"}, "notes_on_the_results": {"notes": ["The undoped crystal's own electrons and holes change the coefficient by 10 μV/K or more up to 10¹⁸ per cm³ at 600 K and up to 10¹⁹ at 900 K, and the second set's often at heavier doping and lower temperature too. Those values hang on the gap, and on giving electrons and holes the same relaxation time. r²SCAN usually makes a gap too narrow. HSE06 gives these bands a gap of 1.00 eV.", "The bands have a gap of 0.50 eV, against a gap of 0.66 eV without spin–orbit coupling.", "Within 0.3 eV of their bottom, the conduction bands have minima at the zone-boundary point k = (0.5, 0.5, 0) (2 valleys), at Γ (one valley, 0.02 eV higher) and at the zone-boundary point k = (0, 0, 1) (one valley, 0.29 eV higher). Here k is in the reciprocal axes of the conventional cell. Valleys with a barrier of under 15 meV between them count as one.", "The highest power factor is sought among the dopings of 10¹⁷ to 10²¹ per cm³ that give the coefficient the carriers' own sign, and leave the Fermi level within 0.5 eV of the gap. At 600 K its coefficient is under 100 μV/K in size, so the carriers' own conduction of heat would leave a poor thermoelectric."]}, "run_times": {"this_property": ["r²SCAN single point, 2 runs (8 atoms): 9 s (75 k-points) and 13 s (200 k-points) on 4 vCPUs (AMD EPYC).", "r²SCAN single point with band energies, 2 runs (8 atoms, 5×5×5 k-mesh): 9 s (bands at 7 k-points) and 28 s (bands at 70 k-points) on 4 vCPUs.", "r²SCAN+SOC single point with band energies, 4 runs (8 atoms, 75 k-points): from 14 s (bands at 27 k-points) to 36 s (bands at 97 k-points) on 16 vCPUs (AMD EPYC), summing to 89 s.", "BoltzTraP2, band interpolation and Boltzmann transport (8 atoms, 12 bands, 187 irreducible k-points): 8 s on 4 vCPUs (AMD EPYC).", "BoltzTraP2, band interpolation and search for valleys (8 atoms, 12 bands, 187 irreducible k-points): 7 s on 4 vCPUs (AMD EPYC).", "Together these used 29 vCPU-minutes."]}}